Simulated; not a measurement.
{"formula": "SrZrO3", "space_group": "Pnma", "property": "point defect", "of": {"defect": "interstitial O"}, "method": {"name": "HSE06 supercell at one k-point, with the atoms relaxed from where r²SCAN left them after a search in PBEsol, and corrected for its size, with r²SCAN's changes of energy in a larger supercell of 200 atoms", "program": "VASP 6.6.1, with our DFT code for the band gap and the permittivities, and pydefect 0.10.1 for the correction", "known_error": "This sort of defect wasn't checked systematically, but donors' levels deeper than 0.1 eV were 0.3 eV from measured ones on average, and anion vacancies' 0.5 eV; those tests had no larger supercell and no relaxation in the hybrid."}, "notes": ["Charges from +2 to −2 were calculated, in a supercell of 80 atoms whose images lie 11.6 Å apart. There, at one mean-value k-point, away from Γ, VASP relaxed 33 defect structures with PBEsol, and then, with r²SCAN, the best at each charge that the defect held. A relaxation stops, often at its first step in the second functional, once it is predicted to gain under 4 meV more in the first or 8 meV in the second, and that gain is counted. One that runs out of steps may have up to 50 meV left. The size correction (after Kumagai and Oba) uses a static permittivity of 33 to 38 by axis.", "Each charge's spin was chosen at a k-point that splits degenerate levels, and in PBEsol unless another came close there, so a higher one may be the true one. Only its likeliest places were calculated, so a lower one may have been missed. Only the nearest neighbours are listed, so longer bonds may be left out.", "The remaining notes are on the crystal's structure and ground state.", "The gap in r²SCAN is typically 20 to 30% too narrow, by our tests."], "caution": "Some of these results are doubtful; see the notes after them.", "values": {"host_band_gap_eV": 5.31, "stable_charges": [2, 0, -2], "further_charges_may_be_stable": true, "transition_levels": [{"charges": "+2/0", "above_valence_band_eV": 0.62, "below_conduction_band_eV": 4.7}, {"charges": "0/-2", "above_valence_band_eV": 2.76, "below_conduction_band_eV": 2.56}]}, "structure": {"cell": {"a": 5.839, "b": 8.209, "c": 5.794}, "sites": [["Sr", "4c", 0.0303, 0.25, 0.4933], ["Zr", "4a", 0, 0, 0], ["O", "4c", 0.4814, 0.25, 0.5744], ["O", "8d", 0.2147, 0.5393, 0.7145]], "relaxed_in": "r²SCAN", "starting_structure": "a measured one from the Crystallography Open Database"}, "ground_state": {"method": "r²SCAN", "program": "our DFT code", "energy_above_hull_meV_per_atom": 0, "magnetic_order": "none"}, "notes_on_the_results": {"notes": ["VASP then relaxed the perfect cell and five of the defect's structures in HSE06, on the same lattice. The perfect cell's atoms moved by up to 0.01 Å, which gained 0.02 eV, and the defect's structures were given the same moves beforehand. The valence-band top is the perfect cell's highest level, moved by r²SCAN's step from its k-point to the true top, and the gap of 5.3 eV is HSE06's by our DFT code.", "With r²SCAN, VASP also relaxed the states that are stable or nearly so in a larger supercell, of 200 atoms whose images lie 15.4 Å apart, and corrected them likewise. That changed their energies by −0.03 eV at +2, +0.03 eV at +1, −0.04 eV at 0, −0.03 eV at −1 and 0.00 eV at −2. HSE06 wasn't run in that cell, and its energies at those charges are given the same changes.", "As the Fermi level rises through the gap, the defect's charge goes from +2 to 0, then −2. (+2/0) lies 0.62 eV above the valence-band top and 4.70 eV below the conduction-band bottom. It takes more than one electron at once, but there the charge +1 lies 0.03 eV higher, so near that a negative U isn't shown. (0/−2) lies 2.76 eV above the valence-band top and 2.56 eV below the conduction-band bottom. It takes more than one electron at once (negative U), and there the charge −1 lies 0.26 eV higher.", "Counting from the valence-band top, the study from r²SCAN's energies, in the same gap, has (+2/+1) at 0.32 eV; (+1/0) at 0.80 eV; (0/−2) at 2.70 eV.", "At a charge of −2, it has 2 Zr at 2.10 Å, 3 O at 2.33 to 2.49 Å and 2 Sr at 2.37 to 2.42 Å, and one O atom has moved 0.8 Å away from it. At a charge of 0, it has 1 O at 1.47 Å. At a charge of +2, it has 2 O at 1.44 Å.", "The defect's own relaxation in HSE06 gained 0.11 eV at +2, 0.26 eV at +1, 0.02 eV at 0, 0.01 eV at −1 and 0.01 eV at −2.", "The following capture's numbers are only for information, and aren't settled, since one of its two states isn't counted as stable. At a charge of −1 the defect can capture an electron from the conduction-band bottom, which frees 2.81 eV. The atoms then move, by 3.8 amu^½ Å in mass-weighted distance, and give 1.94 eV to phonons, so the emission peaks at 0.87 eV. Of that relaxation, 0.41 eV is the correction for the cell's size, mostly for the ions' polarisation beyond it. The motion and its forces are only those within the cell. By the forces that set off that motion, the phonons' mean energy is 73 meV, and so the Huang–Rhys factor is 26. That makes the band 0.89 eV wide at half its height in the cold, and 0.94 eV at 300 K. The two states' parabolas cross 0.10 eV up, which is the classical barrier to capture without light. Any error in HSE06's gap passes into these energies. This capture is at the level (−1/−2), 2.50 eV above the valence-band top and 2.81 eV below the conduction-band bottom. That isn't among the levels above, since the state at a charge of −1 misses being stable by 0.26 eV where it comes nearest. In that state, with one unpaired electron and 93% of the atoms' spin on two O, it has 1 O at 1.98 Å and 2 Zr at 2.14 Å, and one O atom has moved 0.7 Å away from it.", "In the study in r²SCAN, the last hole at a charge of +2 is bound hardly more deeply, if at all, than one that traps itself in the perfect crystal, which gains 0.58 eV with its self-interaction avoided. So it may belong or pass to the host, and that charge may not be stable. HSE06 often makes so wide a gap too narrow, by a few tenths of an eV or, in the widest, by over 2 eV, so levels may lie further from one edge or both than is given, and one just inside the true gap may be missed."]}, "run_times": {"this_property": ["Our DFT code, r²SCAN single point (20 atoms, 36 k-points): 6 s on 4 vCPUs (Intel Xeon 6975P-C).", "Our DFT code, HSE06 single point with band energies (20 atoms, 24 k-points, bands at 7 k-points): 3.4 min on 16 vCPUs (Intel Xeon).", "Our DFT code, r²SCAN single point with band energies (20 atoms, 64 k-points, bands at 4 k-points): 8 s on 4 vCPUs (AMD EPYC 9R45).", "Our DFT code, r²SCAN DFPT Γ-point phonons, permittivity and Born charges with their ground state (20 atoms, 36 k-points, further k-points of its own for the field's response): 36 s on 16 vCPUs (Intel Xeon).", "pydefect, finite-size charge corrections, 37 runs: 1 to 3 s each on 4 vCPUs, summing to 90 s.", "Its runs, timed or not, include those on the perfect crystal, and the semilocal search for the defect's structures."]}}